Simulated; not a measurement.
{"formula": "Na3TlIn2Br6", "space_group": "C2/m", "property": "band gap", "method": {"name": "HSE06, without phonons or spin–orbit coupling, but for the values that name the coupling", "program": "dft", "known_error": "In our tests on 150 semiconductors to which it gave 1 to 4 eV, HSE06 missed the measured gap by 0.3 eV on average, and was up to about 1 eV too narrow in ionic ones."}, "notes": ["HSE06's band edges were sought on its k-mesh, at points where the ground state's bands lie at or near their edges, and where its own levels pointed to a narrower gap. So a place that symmetry doesn't fix is usually taken from those bands, and is only rough.", "The change that spin–orbit coupling makes to the gap is from HSE06 made self-consistent with it.", "In our tests on five halides of Tl or Pb, HSE06's gap with the coupling was 0.4 to 1.0 eV narrower than the measured one.", "Coordinates of k are in the reciprocal axes of the conventional cell."], "structure": {"cell": {"a": 19.586, "b": 4.296, "c": 9.059, "beta": 107.56}, "sites": [["Na", "2a", 0, 0, 0], ["Na", "4i", 0.3339, 0, 0.6654], ["Tl", "2c", 0, 0, 0.5], ["In", "4i", 0.3325, 0, 0.1641], ["Br", "4i", 0.1586, 0, 0.1039], ["Br", "4i", 0.1748, 0, 0.5669], ["Br", "4i", 0.4934, 0, 0.7702]], "relaxed_in": "r²SCAN+rVV10", "starting_structure": "a calculated one from the Alexandria database"}, "values": {"band_gap_eV": 2.98, "gap_type": "indirect", "valence_top_at": "zone-boundary point k = (1, 0, −0.5)", "conduction_bottom_at": "zone-boundary point k = (0.5, 0.5, 0)", "least_direct_gap_eV": 3.27, "least_direct_gap_at": "near k = (0.83, 0, 0.25)", "band_gap_with_spin_orbit_eV": 2.9, "least_direct_gap_with_spin_orbit_eV": 3.19}, "ground_state": {"method": "r²SCAN+rVV10", "program": "dft", "energy_above_hull_meV_per_atom": 43, "band_gap_eV": 2.51, "band_gap_with_spin_orbit_eV": 2.42, "magnetic_order": "none"}, "run_times": {"this_property": ["HSE06 single point with band energies, 2 runs (12 atoms): 20 s (15 k-points, bands at 3 k-points) and 27 s (36 k-points, bands at 6 k-points) on 16 vCPUs (Intel Xeon).", "HSE06+SOC single point with band energies (12 atoms, 15 k-points, bands at 3 k-points): 1.9 min on 16 vCPUs (Intel Xeon).", "Together these used 43 vCPU-minutes."]}}